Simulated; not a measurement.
{"film": "amorphous Ga–Zn oxide (Ga:Zn = 1:1)", "defect": "one added H", "method": "Plane-wave PAW DFT in VASP 6.6.1, with the potentials In_d, Ga_d_GW, Zn, O and H, at 450 eV, in a periodic amorphous cell of about 72 metal atoms, made self-consistent at the one k-point (¼, ¼, ¼). Each run begins with a rough one in PBEsol, which in a charged cell gives a BRMIX warning, as it starts from neutral atoms. Every run is a single point at a structure that r²SCAN relaxed in our DFT code, in a cell that a learned potential had quenched. A defect's structure is a minimum from a search about one site. It needn't be the lowest there, nor its charge the stable one. The cell has one defect for about 100 O, and a uniform background cancels any charge. Its O are matched to the perfect film's by the least movement, which also names any vacant site, and a distance from the defect is from the nearest of that site and its H. r²SCAN and LAK are meta-GGAs, and HSE06 is a screened hybrid. A shift is a core electron's binding energy, as XPS sees it, less its element's mean in the perfect cell. An initial-state shift has no hole, and is that of the depth of r²SCAN's 1s level, for the metals too. A shift with the hole comes from the cost in total energy of taking an electron from one atom's O 1s, In 3d, Ga 2p or Zn 2p shell and out of the cell, while the valence electrons relax, without spin, and the atoms and the other core electrons are held. That cost less the 1s level's depth is set against its mean over eight O, or two atoms of that metal, drawn at random from the perfect cell, and the difference is added to the initial-state shift. A defect's cell is aligned with the perfect one on the levels of the half of the atoms that lie furthest from the defect. The atoms described are any hydroxyl's O, the nearest metal to any H on metal and, where electrons are trapped, the nearby metal or pair of metals whose spheres gain most s electrons in r²SCAN. Beside an H, those must also match the metals that hold the electrons in our DFT code. If that leaves no O or no metal, the most changed one is added, which is that within 4 Å whose 1s level the defect moves most, up or down. In, Ga and Zn count as bonded to O within 2.65, 2.35 and 2.5 Å, and to H within 2.45, 2.2 and 2.25, and H to O within 1.3.", "film's_making": "The film is modelled by 8 cubic, periodic and stoichiometric cells of 162 atoms, with no surface and no hydrogen of their own. A learned potential cooled each from a melt, at 10 K/ps from 1,900 to 700 K, at no pressure. r²SCAN relaxed the cells to zero pressure, though a cube keeps a shear stress of about 1 GPa, and aged them: it put a vacancy (neutral, and +2) or a proton at each O, or a hydride beside each metal atom, relaxed, undid that and relaxed again, and kept any form that was over 0.04 eV lower with no O–O or metal–metal bond. A wider search can still find lower ones. A sputtered or ALD film isn't made so, and its structure may differ.", "known_errors": "An initial-state shift can have the wrong sign beside a defect: in our first 450 or so defects, r²SCAN's hole added 0.4 to 1.0 eV at a hydroxyl, and took 0.3 to 1.0 eV from a metal with trapped electrons, 0.2 ± 0.1 from a hydride's metal and 0.1 ± 0.2 from an O beside a vacancy. Beside a charged defect that was alone, with no free carriers, the shifts would be roughly 0.2 eV higher for each positive charge and lower for each negative one, which can be 100% of them, and that isn't added. The few drawn atoms leave the zero of the shifts with a hole unsure by about 0.04 eV, or 8% of a shift of 0.5 eV. In five defects' cells, a cutoff of 600 eV or four k-points moved r²SCAN's shifts by at most 0.01 eV, or 2% of their mean size. Between gases, such shifts were within about 5% of those of PySCF with all electrons, though each metal had only two or three gases. No larger cell was tried, and no second code has repeated a film.", "lab_check": "Against hydroxyls' measured O 1s shifts in eight crystalline hydroxides and oxyhydroxides, r²SCAN's were 14% (0.16 eV) off on average, mostly too small, which passes our bar of 25%. LAK's and HSE06's were 12% off. In amorphous InGaZnO₄, ZnGa₂O₄ and ZnAl₂O₄, seven separations of O 1s from a metal's line, less the same in that metal's own oxide, were 92% (0.23 eV) off in r²SCAN, which misses that bar, though the sources themselves scatter by 0.1 to 0.3 eV. The shifts of metal–metal bonds in GaSe and InSe had the right sign and were 33% too small, but are too few for a test. No shift at a vacancy or a hydride was checked.", "series": "XPS shifts: added H atoms in amorphous Ga–Zn oxide (Ga:Zn = 1:1)", "cell": {"name": "cell 2, site 102", "atoms_with_no_defect": "Ga36 Zn36 O90", "side_Å": 12.53, "film's_density_g/cm³": 5.17}, "charge": "+1", "hydrogen_is": "a hydroxyl", "atoms_within_4_Å_of_the_defect_or_described_below,_by_their_numbers_in_this_cell,_xyz_in_Å": "H 162: 0.00 0.00 0.00; O 127: -0.42 0.91 0.03; O 111: 0.23 -1.68 0.15; Ga 23: -2.11 0.45 -0.63; Zn 36: -0.48 1.19 2.08; Zn 56: 1.64 1.88 0.09; O 135: 1.58 0.92 1.88; Zn 58: 1.21 -1.19 2.01; Ga 19: -1.55 -2.17 0.46; O 102: -2.69 -0.71 0.66; O 140: -1.96 -0.75 -1.99; O 105: -0.45 -0.62 2.92; O 124: 0.55 0.96 -2.86; O 161: 2.96 0.56 -0.66; Ga 5: 1.15 -2.66 -1.17; Ga 1: -0.50 -0.49 -3.10; O 120: 1.01 -1.59 -2.74; Zn 41: 2.31 0.23 -2.44; O 151: 1.13 3.25 -1.22; O 108: -3.32 1.78 -0.73; O 101: -2.56 1.54 2.42; Zn 45: 3.73 -1.10 0.12; O 82: 3.10 -1.50 1.96; O 131: -1.76 -2.91 2.08", "atoms": [{"line": "O 1s of atom 127", "is": "a hydroxyl's O", "neighbours_(and_how_many_O_each_metal_has)": "Ga at 1.88 Å (4 O), Zn at 2.07 Å (5 O), Zn at 2.27 Å (5 O); H at 1.001 Å", "from_the_defect_Å": 1.0, "in_the_perfect_film": "Ga at 1.79 Å (4 O), Zn at 1.94 Å (5 O), Zn at 1.95 Å (4 O)", "moved_from_there_Å": 0.49, "initial-state_shift_in_r²SCAN_eV": 1.33, "of_which_the_change_from_the_perfect_film_eV": 1.67, "shift_with_the_hole_eV": {"r²SCAN": 1.88, "LAK": 2.03, "HSE06": 1.95}}, {"line": "Ga 2p of atom 23", "is": "the most changed metal within 4 Å", "neighbours": "O at 1.80, 1.82, 1.83 and 1.88 Å; nearest metal Ga at 2.90 Å", "from_the_defect_Å": 2.25, "in_the_perfect_film": "O at 1.79, 1.85, 1.85 and 1.85 Å; nearest metal Ga at 2.88 Å", "moved_from_there_Å": 0.17, "initial-state_shift_in_r²SCAN_eV": 0.65, "of_which_the_change_from_the_perfect_film_eV": 0.54, "shift_with_the_hole_eV": {"r²SCAN": 0.73, "LAK": 0.73, "HSE06": 0.77}}], "other_atoms_within_4_Å": {"columns": "the atom (and its neighbours), its distance from the defect in Å, its initial-state shift in r²SCAN, and the change in that from the perfect film, in eV", "rows": ["O 111 (Ga2Zn) 1.71 0.60 0.29", "Zn 36 (5 O) 2.44 0.19 0.46", "Zn 56 (5 O, was 4 O) 2.49 0.30 0.32", "O 135 (GaZn3) 2.62 -0.05 0.22", "Zn 58 (4 O) 2.64 0.41 0.28", "Ga 19 (4 O) 2.71 0.21 0.17", "O 102 (Ga3) 2.86 0.54 0.21", "O 140 (Ga3) 2.89 0.77 0.11", "O 105 (GaZn3) 3.01 0.02 0.13", "O 124 (Ga2Zn) 3.07 0.15 0.00", "O 161 (Zn4) 3.08 -0.12 -0.08", "Ga 5 (4 O) 3.13 0.13 0.04", "Ga 1 (4 O) 3.18 0.37 0.01", "O 120 (Ga2Zn2) 3.32 0.74 -0.07", "Zn 41 (4 O) 3.37 0.50 -0.05", "O 151 (Ga2Zn2) 3.66 -0.24 0.18", "O 108 (Ga2Zn2) 3.84 1.00 0.30", "O 101 (GaZn3) 3.84 0.62 0.23", "Zn 45 (4 O) 3.89 -0.33 -0.03", "O 82 (GaZn2) 3.96 -0.17 0.07", "O 131 (Ga3) 3.99 -0.22 0.05"]}, "initial-state_shifts_in_r²SCAN_of_the_cell's_89_O_other_than_a_hydroxyl's": {"mean_change_from_the_perfect_film_of_the_13_within_4_Å_eV": 0.12, "greatest_eV": {"here": 1.0, "at_the_same_sites_in_the_perfect_film": 0.87}, "number_over_+0.8_eV": {"here": 2, "at_the_same_sites_in_the_perfect_film": 2}}, "rough_addition_to_the_shifts_beside_the_defect_if_it_were_alone,_with_no_background_or_free_carriers,_as_a_point_charge_in_the_film's_calculated_static_permittivity_eV": 0.25, "mean_seconds_for_one_hole_on_16_vCPUs,_with_the_last_two_starting_from_r²SCAN's_orbitals": {"the start in PBEsol": 248, "r²SCAN": 355, "LAK": 402, "HSE06": 2826}, "run_times": ["r²SCAN ground state, with core levels and field gradients, in VASP, 2 runs (162 to 163 atoms): 400 to 515 s each on 16 vCPUs (Intel Xeon).", "single points with a core hole in r²SCAN, then LAK, then HSE06, in VASP, 2 runs (163 atoms): 3,487 to 4,180 s each on 16 vCPUs (AMD EPYC, Intel Xeon).", "LAK ground state, with core levels and field gradients, in VASP (163 atoms): 684 s on 16 vCPUs (AMD EPYC).", "HSE06 ground state, with core levels and field gradients, in VASP (163 atoms): 3,418 s on 16 vCPUs (Intel Xeon)."]}